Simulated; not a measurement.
{"material": "Sr(111) on TaB(101) (CrB structure)", "family": "metal films on borides", "design": {"metal": "Sr(111)", "substrate": "TaB(101)"}, "interface": "Sr(111) on TaB(101) (CrB structure)", "metal_structure": "fcc", "model": "A clean film on a clean face, at 0 K. It is strained to a common cell with at least six of its atoms to a layer, and never to a smaller one or a multiple of that, even where the two lattices match, so it usually meets the face at many different sites. The work of adhesion is the work to part them, or twice the metal's surface energy if that is less. The contact angle follows from it by the Young–Dupré equation.", "method": "r²SCAN+rVV10 with PAW at 450 eV, in the DFT code. The learned potential PET-MAD searched for the face's reconstruction and the film's placing, and DFT relaxed the lowest that it found, with the ceramic's lower half held and the film's outer layers rigid. There is no dipole correction. Each material's crystal and surface energy, and an insulator's band edges, were calculated once beforehand, and aren't among this design's timed runs.", "check_against_measurements": {"summary": "The work of adhesion was compared with published wetting, mostly read at second hand (Samsonov 1973, Passerone 2006 and 2007, and others). Nearly all is of liquid drops, whose works were divided by 0.78, the median ratio of the liquids' measured tensions to the calculated surface energies. On 18 pairs, changes were 1.21 J/m² off, against 1.36 for predicting none. All 18 were calculated to wet fully, though 13 were measured at over 90°, perhaps on oxidised faces. Each value is then twice the metal's surface energy, whatever the substrate. With one disputed pair, Cu on TiB₂, the method is no better than predicting no change. The height is unchecked. Those pairs are all on TiB₂, ZrB₂ and HfB₂, so the other borides are unchecked, as are films of Sb, Bi and compounds.", "properties": {"work of adhesion": {"bar": "missed, with an error in a change of 1.21 J/m² where at most 0.45 was allowed, and 55% of signs right where 80% were needed", "least_change_taken_as_resolved": "1.3 J/m²"}}}, "known_limit": "The work to part is the strained film's, while the metal's surface energy is the unstrained one. The contact angle, the cap on the work of adhesion and any interface energy therefore mix the two, and may be biased where the strain changes the film's area by over 5%, as it does in this cell. The size of that bias wasn't calculated.", "warnings": ["To fit the cell, the film is strained by over 7% in one direction, far more than a thick film would hold. The work to part is that strained film's, while the metal's surface energy, which sets the contact angle and caps the work of adhesion, is the unstrained one."], "work_of_adhesion_J_per_m2": 0.86, "work_to_part_J_per_m2": 1.94, "work_to_part_before_sides_relax_J_per_m2": 2.05, "work_to_part_by_PET_MAD_J_per_m2": 1.78, "given_back_as_sides_relax_J_per_m2": {"film": 0.09, "ceramic": 0.02}, "contact_angle_degrees": 0, "metal_surface_energy_J_per_m2": 0.43, "ceramic_surface_energy_mean_of_both_faces_J_per_m2": 3.74, "first_layer_above_highest_ceramic_atom_angstrom": 2.37, "first_layer_to_nearest_ceramic_atom": {"Sr–Ta": {"least_angstrom": 3.25, "mean_angstrom": 3.43, "film_atoms": 7, "film_atoms_near_the_least": 7, "near_means_within_angstrom": 0.35}, "Sr–B": {"least_angstrom": 2.67, "mean_angstrom": 2.81, "film_atoms": 7, "film_atoms_near_the_least": 6, "near_means_within_angstrom": 0.35}}, "in_the_top_angstrom_of_a_cell_of_the_bare_face": "4 B and 2 Ta", "area_angstrom2": 118.1, "film_principal_strains": [0.0831, -0.0224], "angle_as_laid_between_film_shortest_in_plane_bond_and_face_shortest_repeat_degrees": 0.0, "k_mesh": [6, 1, 1], "crystals": ["TaB is indexed in Cmcm, with a = 3.272 Å, b = 8.666 Å, c = 3.150 Å, as DFT relaxed it. It started from the Crystallography Open Database's entry 2310099, which PET-MAD relaxed first."], "structure_relaxed_by_PET_MAD": {"cell_angstrom": [[4.542, 0.0, 0.0], [0.0, 25.999, 0.0], [0.0, 0.0, 31.893]], "elements": ["Ta", "Ta", "Ta", "Ta", "Ta", "Ta", "B", "B", "B", "B", "B", "B", "Ta", "Ta", "Ta", "Ta", "Ta", "Ta", "B", "B", "B", "B", "B", "B", "Ta", "Ta", "Ta", "B", "B", "B", "Ta", "Ta", "Ta", "B", "B", "B", "Ta", "Ta", "Ta", "Ta", "Ta", "Ta", "B", "B", "B", "B", "B", "B", "Ta", "Ta", "Ta", "Ta", "Ta", "Ta", "B", "B", "B", "B", "B", "B", "Ta", "Ta", "Ta", "Ta", "Ta", "Ta", "B", "B", "B", "B", "B", "B", "Ta", "Ta", "Ta", "Ta", "Ta", "Ta", "B", "B", "B", "B", "B", "B", "Ta", "Ta", "Ta", "Ta", "Ta", "Ta", "B", "B", "B", "B", "B", "B", "Sr", "Sr", "Sr", "Sr", "Sr", "Sr", "Sr", "Sr", "Sr", "Sr", "Sr", "Sr", "Sr", "Sr", "Sr", "Sr", "Sr", "Sr", "Sr", "Sr", "Sr", "Sr", "Sr", "Sr", "Sr", "Sr", "Sr", "Sr"], "positions_angstrom": [[0.65, 5.607, 5.518], [0.65, 14.273, 5.518], [0.65, 22.939, 5.518], [2.921, 7.39, 5.521], [2.921, 16.056, 5.521], [2.921, 24.722, 5.521], [0.67, 8.063, 5.5], [0.67, 16.729, 5.5], [0.67, 25.395, 5.5], [2.941, 4.934, 5.5], [2.941, 13.6, 5.5], [2.941, 22.266, 5.5], [1.836, 1.223, 6.586], [1.836, 9.889, 6.586], [1.836, 18.556, 6.586], [4.107, 3.11, 6.587], [4.107, 11.776, 6.587], [4.107, 20.442, 6.587], [1.848, 3.743, 6.371], [1.848, 12.409, 6.371], [1.848, 21.076, 6.371], [4.12, 0.589, 6.371], [4.12, 9.255, 6.371], [4.12, 17.921, 6.371], [0.726, 7.393, 7.738], [0.726, 16.059, 7.738], [0.726, 24.726, 7.738], [0.72, 4.866, 7.72], [0.72, 13.532, 7.72], [0.72, 22.198, 7.72], [2.997, 5.606, 7.738], [2.997, 14.272, 7.738], [2.997, 22.938, 7.738], [2.991, 8.133, 7.721], [2.991, 16.799, 7.721], [2.991, 25.466, 7.721], [4.168, 1.262, 8.835], [4.168, 9.928, 8.835], [4.168, 18.594, 8.835], [1.897, 3.072, 8.835], [1.897, 11.738, 8.835], [1.897, 20.404, 8.835], [4.168, 3.812, 8.835], [4.168, 12.478, 8.835], [4.168, 21.144, 8.835], [1.897, 0.522, 8.835], [1.897, 9.188, 8.835], [1.897, 17.854, 8.835], [0.788, 5.586, 10.017], [0.781, 14.257, 10.024], [0.784, 22.922, 10.011], [3.064, 7.406, 10.009], [3.053, 16.074, 10.025], [3.053, 24.741, 10.016], [0.791, 8.141, 10.004], [0.782, 16.802, 10.023], [0.781, 25.473, 10.007], [3.056, 4.859, 10.014], [3.054, 13.528, 10.022], [3.055, 22.192, 10.014], [1.967, 1.268, 11.082], [1.976, 9.935, 11.086], [1.966, 18.607, 11.07], [4.243, 3.072, 11.108], [4.244, 11.722, 11.068], [4.241, 20.391, 11.082], [1.97, 3.799, 11.122], [1.973, 12.468, 11.102], [1.972, 21.13, 11.106], [4.237, 0.536, 11.098], [4.25, 9.204, 11.102], [4.24, 17.86, 11.106], [3.128, 5.57, 12.273], [3.105, 14.24, 12.295], [3.122, 22.898, 12.273], [0.867, 7.434, 12.241], [0.835, 16.089, 12.299], [0.827, 24.756, 12.253], [3.141, 8.114, 12.414], [3.106, 16.784, 12.44], [3.093, 25.419, 12.435], [0.859, 4.886, 12.41], [0.835, 13.551, 12.446], [0.846, 22.214, 12.419], [4.319, 1.243, 13.311], [4.348, 9.931, 13.344], [4.326, 18.627, 13.324], [2.036, 3.042, 13.356], [2.066, 11.702, 13.317], [2.054, 20.398, 13.345], [4.326, 3.703, 13.403], [4.32, 12.33, 13.251], [4.326, 21.042, 13.302], [2.05, 0.634, 13.307], [2.075, 9.265, 13.328], [2.04, 17.992, 13.256], [6.832, 9.601, 16.09], [5.373, 5.894, 15.134], [3.867, 28.622, 16.216], [6.938, 17.051, 15.66], [4.75, 13.504, 15.54], [6.924, 24.76, 15.281], [4.365, 21.131, 16.012], [5.099, 10.872, 19.539], [8.043, 7.002, 19.221], [6.056, 29.416, 19.572], [4.654, 18.266, 19.398], [7.16, 14.552, 19.391], [4.207, 25.625, 19.31], [6.658, 22.02, 19.476], [7.653, 11.936, 22.891], [5.706, 8.222, 22.891], [3.76, 4.508, 22.891], [7.004, 19.364, 22.891], [5.057, 15.65, 22.891], [6.355, 26.793, 22.891], [4.408, 23.079, 22.891], [7.869, 9.46, 26.393], [5.922, 5.746, 26.393], [3.976, 28.031, 26.393], [7.22, 16.888, 26.393], [5.274, 13.174, 26.393], [6.571, 24.317, 26.393], [4.625, 20.602, 26.393]]}, "structure_relaxed_by_DFT": {"cell_angstrom": [[4.542, 0.0, 0.0], [0.0, 25.999, 0.0], [0.0, 0.0, 31.893]], "elements": ["Ta", "Ta", "Ta", "Ta", "Ta", "Ta", "B", "B", "B", "B", "B", "B", "Ta", "Ta", "Ta", "Ta", "Ta", "Ta", "B", "B", "B", "B", "B", "B", "Ta", "Ta", "Ta", "B", "B", "B", "Ta", "Ta", "Ta", "B", "B", "B", "Ta", "Ta", "Ta", "Ta", "Ta", "Ta", "B", "B", "B", "B", "B", "B", "Ta", "Ta", "Ta", "Ta", "Ta", "Ta", "B", "B", "B", "B", "B", "B", "Ta", "Ta", "Ta", "Ta", "Ta", "Ta", "B", "B", "B", "B", "B", "B", "Ta", "Ta", "Ta", "Ta", "Ta", "Ta", "B", "B", "B", "B", "B", "B", "Ta", "Ta", "Ta", "Ta", "Ta", "Ta", "B", "B", "B", "B", "B", "B", "Sr", "Sr", "Sr", "Sr", "Sr", "Sr", "Sr", "Sr", "Sr", "Sr", "Sr", "Sr", "Sr", "Sr", "Sr", "Sr", "Sr", "Sr", "Sr", "Sr", "Sr", "Sr", "Sr", "Sr", "Sr", "Sr", "Sr", "Sr"], "positions_angstrom": [[0.65, 5.607, 5.518], [0.65, 14.273, 5.518], [0.65, 22.939, 5.518], [2.921, 7.39, 5.521], [2.921, 16.056, 5.521], [2.921, 24.722, 5.521], [0.67, 8.063, 5.5], [0.67, 16.729, 5.5], [0.67, 25.395, 5.5], [2.941, 4.934, 5.5], [2.941, 13.6, 5.5], [2.941, 22.266, 5.5], [1.836, 1.223, 6.586], [1.836, 9.889, 6.586], [1.836, 18.556, 6.586], [4.107, 3.11, 6.587], [4.107, 11.776, 6.587], [4.107, 20.442, 6.587], [1.848, 3.743, 6.371], [1.848, 12.409, 6.371], [1.848, 21.076, 6.371], [4.12, 0.589, 6.371], [4.12, 9.255, 6.371], [4.12, 17.921, 6.371], [0.726, 7.393, 7.738], [0.726, 16.059, 7.738], [0.726, 24.726, 7.738], [0.72, 4.866, 7.72], [0.72, 13.532, 7.72], [0.72, 22.198, 7.72], [2.997, 5.606, 7.738], [2.997, 14.272, 7.738], [2.997, 22.938, 7.738], [2.991, 8.133, 7.721], [2.991, 16.799, 7.721], [2.991, 25.466, 7.721], [4.168, 1.262, 8.835], [4.168, 9.928, 8.835], [4.168, 18.594, 8.835], [1.897, 3.072, 8.835], [1.897, 11.738, 8.835], [1.897, 20.404, 8.835], [4.168, 3.812, 8.835], [4.168, 12.478, 8.835], [4.168, 21.144, 8.835], [1.897, 0.522, 8.835], [1.897, 9.188, 8.835], [1.897, 17.854, 8.835], [0.791, 5.587, 10.017], [0.788, 14.254, 10.033], [0.79, 22.922, 10.019], [3.065, 7.407, 10.015], [3.059, 16.075, 10.031], [3.058, 24.744, 10.019], [0.788, 8.144, 10.005], [0.782, 16.807, 10.028], [0.781, 25.481, 10.009], [3.056, 4.854, 10.014], [3.054, 13.522, 10.026], [3.055, 22.191, 10.018], [1.974, 1.272, 11.082], [1.975, 9.936, 11.08], [1.971, 18.614, 11.074], [4.245, 3.063, 11.1], [4.247, 11.719, 11.076], [4.242, 20.391, 11.078], [1.973, 3.787, 11.105], [1.982, 12.445, 11.099], [1.979, 21.121, 11.091], [4.251, 0.555, 11.087], [4.252, 9.212, 11.084], [4.249, 17.88, 11.1], [3.109, 5.544, 12.258], [3.097, 14.21, 12.28], [3.109, 22.884, 12.258], [0.843, 7.448, 12.218], [0.83, 16.114, 12.285], [0.818, 24.78, 12.234], [3.109, 8.063, 12.478], [3.089, 16.756, 12.484], [3.072, 25.396, 12.468], [0.83, 4.906, 12.444], [0.809, 13.588, 12.513], [0.828, 22.26, 12.482], [4.311, 1.233, 13.31], [4.332, 9.91, 13.319], [4.318, 18.622, 13.328], [2.029, 3.055, 13.327], [2.049, 11.705, 13.317], [2.049, 20.408, 13.325], [4.308, 3.7, 13.384], [4.299, 12.327, 13.282], [4.312, 21.046, 13.302], [2.037, 0.636, 13.321], [2.053, 9.264, 13.328], [2.027, 17.988, 13.27], [6.831, 9.687, 16.12], [5.324, 5.927, 15.159], [3.753, 28.593, 16.206], [6.856, 17.154, 15.796], [4.749, 13.581, 15.6], [6.855, 24.721, 15.315], [4.394, 21.037, 16.063], [5.08, 10.884, 19.512], [8.03, 7.012, 19.203], [6.021, 29.421, 19.545], [4.665, 18.234, 19.377], [7.16, 14.53, 19.344], [4.21, 25.616, 19.264], [6.663, 22.005, 19.481], [7.662, 11.933, 22.857], [5.716, 8.219, 22.857], [3.769, 4.505, 22.857], [7.013, 19.361, 22.857], [5.067, 15.647, 22.857], [6.364, 26.789, 22.857], [4.418, 23.075, 22.857], [7.878, 9.457, 26.359], [5.932, 5.743, 26.359], [3.985, 28.027, 26.359], [7.23, 16.885, 26.359], [5.283, 13.171, 26.359], [6.581, 24.313, 26.359], [4.634, 20.599, 26.359]]}, "work_of_adhesion_is_capped": "The calculated work to part is larger than the metal's own work of cohesion, so the work of adhesion is the latter. The work to part is the interface's, and a margin of under about 0.1 J/m² doesn't settle which would break first.", "run_times": ["search of a film's placings with PET-MAD (124 atoms): 139 s on 16 vCPUs (AMD EPYC).", "r²SCAN+rVV10 relaxation of a slab, 5 runs (28 to 124 atoms): 57 to 313 s each on 16 vCPUs (AMD EPYC, Intel Xeon)."]}